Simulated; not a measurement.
{"step": "SiI2N(CH3)2* → SiIN(CH3)2* + I*", "face": "C49-TiSi₂(021)", "about": "Part of a network of reactions for the thermal atomic layer deposition of TiSi2 on itself. The slab was cut from the crystal at rev-vdW-DF2's lattice (a = 3.537, b = 13.585, c = 3.572 Å), and is 8.6 Å thick, with its lowest 56% of atoms held and Si outermost. In rev-vdW-DF2 it had the lowest surface energy, by only 0.1%, of 34 endings of 9 low-index faces that aren't polar, each in its smallest cell, at chemical potentials midway between those of the film's equilibria with its two neighbouring solids. In rev-vdW-DF2's tests of this slab with Cl, CO and an adatom, a finer k-mesh than the energies' moved an energy of adsorption by up to 0.010 eV (0.7%), a wider cell (where the site was the same) by 0.01 eV (0.8%), and more held layers by 0.04 eV (3.3%), where the percentages are of those energies' mean size. By rev-vdW-DF2's static energies this ending would take up more Si even at the film's Si-poor limit, so a lone fragment here binds to a face that would probably be partly covered. The solid TiSi2 of a cycle's reactions is the usual form, against which this one's static energy is -0.015 eV an atom in rev-vdW-DF2. The film is taken to be this form of the crystal, though it may grow in another, or be amorphous.", "method": "Plane-wave PAW DFT in our DFT code. rev-vdW-DF2 made the structures and vibrations, from starts that learned potentials proposed, and r²SCAN+rVV10, optB88-vdW and RPBE are single points on those structures. optB88-vdW is close kin to rev-vdW-DF2, so their agreement shows little, and RPBE has no dispersion, so it binds large fragments too weakly. A star marks what is adsorbed. Each fragment is alone in its cell on a clean face, where a film that grows is crowded and rough. Energies are electronic, with no zero-point energy unless they say so. The slab is Ti30Si60, with its lowest 50 atoms held, in a cell of 1.36 nm² by 27.5 Å, with a dipole correction. Its k-mesh is 2×2 shifted for structures and 3×3 for energies, which are extrapolated from a Gaussian smearing of 0.2 eV. Each energy had a search for lower electronic states. rev-vdW-DF2's also tested for a magnet, and the other methods have spin only where it found one. Wavenumbers are with the slab held still, so by the reduced mass the stretch of a bond to one of its atoms is too low, by up to about half where that atom is much the lighter. Reactants and products are each at their lowest found, and apart, from runs that aren't among those timed here. Atoms count as bonded within 1.22 times the sum of their covalent radii plus 0.1 Å, and hollows of different stacking aren't told apart.", "search": "The learned potential PET-MAD began 18 scans and 40 guesses with the bonds half made, and refined the lowest, which it also tried at 24 other places. Another learned potential climbed from 32 copies of the lowest tops. DFT tried 3 of the lowest paths, and a lower one may exist. Moves between sites and conformers are taken to be faster than the step. One calculator jumped between all these structures, which is the likely cause of any warning on its trajectory's energy.", "known_errors": ["Against 15 barriers of small molecules on Ru, Rh, Ir and NiAl, derived from measurements (three are those of functionals that match molecular beams, one of them RPBE), the mean absolute error was 0.41 eV (46% of the mean size) in rev-vdW-DF2, 0.50 (55%) in r²SCAN+rVV10, 0.35 (39%) in optB88-vdW and 0.16 (18%) in RPBE. On average rev-vdW-DF2 put the 7 from the gas 0.56 eV (77%) too low, the 5 splittings on the surface 0.29 eV (31%) too low and the 3 recombinations 0.28 eV (22%) too high. In rev-vdW-DF2, 29 differences between them of over 0.2 eV (0.87 on average) were 58% off, and 86% had the right sign. So rev-vdW-DF2 missed our pass mark (0.2 eV and 25%, with differences under 50% off and 85% right in sign). RPBE met it. Trends between faces are barely tested. No measured case had a halogen, a precursor or a large ligand, or was on Mo or a silicide.", "A random 162 steps were searched again on PET-MAD alone, about three times as hard and from another seed. In rev-vdW-DF2 its top was over 0.1 eV lower (about 14% of a typical barrier) in 24, and that much higher in 11. Only 10 of the lower ones were converged saddles that lead to the products, and those were at most 0.5 eV lower.", "As a test of the program alone, VASP made r²SCAN+rVV10 single points on the same structures for 1099 steps of smaller fragments without spin. Its barriers differed from our DFT code's by a mean 0.004 eV (0.6% of their mean size), and by at most 0.03."], "outcome": "The top is a saddle that was converged on DFT's forces, with a negative curvature along its mode. DFT relaxations from its two sides gave the structures before and after it. Those could stop at 0.05 eV/Å, so either may be a shelf and no true minimum.", "top_above_the_reactants_eV": {"rev-vdW-DF2": 0.21, "r²SCAN+rVV10": 0.23, "optB88-vdW": 0.18, "RPBE": 0.12, "range": "0.11 eV, 59% of their mean size (0.05 eV without RPBE)"}, "reaction_energy_eV": {"rev-vdW-DF2": -0.68, "r²SCAN+rVV10": -0.82, "optB88-vdW": -0.69, "RPBE": -0.97, "range": "0.29 eV, 37% of their mean size (0.14 eV without RPBE)", "signs": "agree"}, "rates": {"about": "By transition-state theory, at kT/h over the highest in free energy of the top and the two sides, with no tunnelling, diffusion or count of equivalent paths. Where two fragments meet, a constant is per site, and is to be multiplied by both coverages. The adsorbate's atoms vibrate harmonically on a rigid slab, with imaginary modes and those under 50 cm⁻¹ raised to that, which understates the entropy of what is loosely bound.", "°C": [200, 300, 400], "forward": {"rev-vdW-DF2_zero_point_change_to_the_top_eV": -0.01, "rev-vdW-DF2_prefactor_over_the_top_at_300_°C_per_s": "3.3e+12", "log10_rate_constant_per_s": {"rev-vdW-DF2": [10.4, 10.8, 11.1], "r²SCAN+rVV10": [10.2, 10.6, 10.9], "optB88-vdW": [10.7, 11.0, 11.3], "RPBE": [11.3, 11.6, 11.7], "range": [1.1, 1.0, 0.8], "range_without_RPBE": [0.5, 0.4, 0.4]}}, "backward": {"rev-vdW-DF2_zero_point_change_to_the_top_eV": -0.02, "rev-vdW-DF2_prefactor_over_the_top_at_300_°C_per_s": "2.9e+12", "log10_rate_constant_per_s": {"rev-vdW-DF2": [3.1, 4.8, 5.9], "r²SCAN+rVV10": [1.5, 3.4, 4.8], "optB88-vdW": [3.3, 4.9, 6.1], "RPBE": [1.0, 3.0, 4.4], "range": [2.3, 1.9, 1.7], "range_without_RPBE": [1.8, 1.5, 1.3]}}}, "in_rev-vdW-DF2": {"apart": {"SiI2N(CH3)2*": "N to 1 Si; Si to 2 Si and 1 Ti; I to 1 Si and 1 Ti", "SiIN(CH3)2*": "N to 1 Si; Si to 2 Si and 1 Ti", "I*": "I to 1 Si and 1 Ti"}, "along_the_path": {"before": {"eV_against_the_top_on_the_structures_mesh": -0.2, "parting_Si10–I12_Å": 2.89, "bonded": "N to 1 Si; Si to 2 Si and 1 Ti; I to 1 Si and 1 Ti"}, "top": {"eV_against_the_top_on_the_structures_mesh": 0.0, "parting_Si10–I12_Å": 4.5, "bonded": "N to 1 Si; Si to 2 Si and 1 Ti; I to 1 Si and 1 Ti"}, "after": {"eV_against_the_top_on_the_structures_mesh": -0.52, "parting_Si10–I12_Å": 5.66, "bonded": "N to 1 Si; Si to 4 Si and 2 Ti; I to 1 Si and 1 Ti"}}, "at_the_top": {"bonds_to_the_slab_Å": {"N5–Si(s)": [2.04], "Si10–Ti(s)": [2.41], "Si10–Si(s)": [2.7, 2.84], "I12–Si(s)": [2.6], "I12–Ti(s)": [2.92]}, "own_bonds_Å": {"C1–N5": 1.49, "N5–C6": 1.48, "N5–Si10": 1.9, "Si10–I11": 2.5}, "bader_charge_e": -0.87, "bader_charges_e": {"C1": 0.26, "N5": -1.48, "C6": 0.27, "Si10": 0.79, "I11": -0.45, "I12": -0.43}, "work_function_eV": {"clean": 4.95, "with_it": 4.28}, "d_band_centre_of_the_bonded_atoms_when_clean_eV": 1.01, "largest_move_of_a_slab_atom_Å": 0.29, "wavenumbers_cm-1": "23i 37 43 63 70 92 112 134 155 185 190 218 258 266 334 408 472 522 867 989 1064 1087 1134 1192 1375 1404 1412 1418 1436 1441 2918 2927 2994 2996 3003 3061", "structure_Å": "C1 0.00 0.00 2.44; H2 0.32 0.21 3.48; H3 -0.77 -0.79 2.44; H4 -0.42 0.91 2.00; N5 1.17 -0.47 1.65; C6 1.66 -1.70 2.31; H7 2.61 -2.03 1.87; H8 0.91 -2.50 2.19; H9 1.81 -1.49 3.38; Si10 2.38 0.93 1.21; I11 3.37 1.47 3.45; I12 -1.42 3.30 1.62; Si(s) 0.65 -0.46 -0.32; Ti(s) 2.34 1.65 -1.08; Si(s) 4.80 1.82 0.02; Ti(s) -0.33 4.01 -1.00; Si(s) -2.16 1.91 -0.46"}}, "run_times": ["a search for a fragment's poses with the learned potential PET-MAD (102 atoms): 706 s on 16 vCPUs (AMD EPYC).", "a search for a step's saddles with the learned potential PET-MAD (102 atoms): 2,767 s on 16 vCPUs (Intel Xeon).", "rev-vdW-DF2 search for a saddle and its ends in our DFT code, with the learned potential PET-MAD choosing the steps, 2 runs (102 atoms): 1,028 to 1,077 s each on 16 vCPUs (Intel Xeon).", "rev-vdW-DF2 relaxation of a slab in our DFT code (90 atoms): 52 s on 16 vCPUs (Intel Xeon).", "rev-vdW-DF2 single point on a slab in our DFT code, with a search for lower electronic states, 3 runs (90 to 102 atoms): 22 to 345 s each on 16 vCPUs (AMD EPYC).", "r²SCAN+rVV10 single point on a slab in our DFT code, with a search for lower electronic states, 2 runs (90 to 102 atoms): 124 to 233 s each on 16 vCPUs (AMD EPYC).", "optB88-vdW single point on a slab in our DFT code, with a search for lower electronic states, 2 runs (90 to 102 atoms): 68 to 77 s each on 16 vCPUs (AMD EPYC, Intel Xeon).", "RPBE single point on a slab in our DFT code, with a search for lower electronic states, 2 runs (90 to 102 atoms): 38 to 79 s each on 16 vCPUs (AMD EPYC, Intel Xeon).", "searches for saddles and their ends with a learned potential, and not DFT (102 atoms): 30 s on one shared H100.", "rev-vdW-DF2 force constants of an adsorbate by finite differences in our DFT code, 2 runs (102 atoms): 650 to 666 s each on 16 vCPUs (AMD EPYC)."]}